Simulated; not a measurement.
{"subject": "A step of wet etching: the Si–Ge bond of SiH₂(OH)–GeH₃, attacked in water by water, helped by H₃PO₄, with 3 further water molecules", "context": "The cluster is a free molecule that stands for one site of SiGe, with no lattice to hold it. The etchant is met in hot phosphoric acid. Clusters and etchants are crossed systematically, so this needn't be a workable etch, and one step's rate isn't a film's etch rate.", "cluster_smiles": "O[SiH2:1][GeH3:2]", "etchant_smiles": "[OH2:3].OP(O)(O)=O", "numbered_atoms": "1 is the centre, 2 leaves it, and 3 or an atom like it attacks. Protons on N, O, S and halogens are free to move, so the names are of the starting forms.", "total_charge": 0, "method": {"search": "A learned potential (OrbMol-v2), with a correction for the solvent that we fitted to DFT, searched at random for the complexes, intermediates and saddles, with protons passing directly or by way of the other molecules. It kept only paths on which the named etchant breaks the named bond, though a water may bind the centre too, and which leave the cluster's other bonds whole. So an attack by another of the molecules, on another bond or on a capping group may be faster. Most of that search ran on a quicker network that we taught to copy the potential, which then refined the lowest. All structures are closed shells, so no path by way of radicals, or of the solid's own electrons and holes, was searched.", "structures_and_vibrations": "B3LYP-D4 in PySCF, in a C-PCM continuum of water with SMD's radii (but at least 2 Å for metals), then converged the lowest candidates, followed each saddle downhill to both its ends by relaxations in short steps, and gave the vibrations, by differences of its forces. Its basis is def2-SVP on H to F, and def2-TZVP on heavier atoms without the main groups' f functions, with diffuse functions on N, chalcogens and halogens. Every structure, vibration and energy here is from DFT or beyond. ", "energies": "Final energies are single points by PySCF, in the def2-TZVPD basis with density fitting, in SMD's continuum of water at 25 °C, with SMD18's radii for Br and I and at least 2 Å for each metal. Elements past Kr have def2's scalar-relativistic core potentials, and there is no other relativity, no spin–orbit coupling and no counterpoise correction. The second continuum is C-PCM, with 1.2 times the van der Waals radii (1.32 Å for H, and at least 2.4 Å for metals) and no surface tensions. The values in a vacuum are on the same structures. There most ions with two or more negative charges don't bind their last electrons, which only the basis holds in. CCSD(T) is a composite estimate of its basis limit in a vacuum, with ωB97M-V's solvation energy added: Hartree–Fock in quadruple zeta, MP2's correlation extrapolated from triple and quadruple zeta (both by PySCF), and Psi4's DLPNO-CCSD(T) less its local MP2 in triple zeta, with its normal cut-offs, but for a tight one on pairs and looser ones on triples. The bases are jun-cc-pV(n+d)Z for H, B to F and Al to Cl, cc-pwCVnZ for the d block, and aug-cc-pwCVnZ less its highest diffuse shell for the heavier p block, with core potentials from Cu on. The d block's outer cores and the heavier p block's d shells are correlated, and other cores are frozen. On 14 small reactions of ours, the local approximation was 0.014 eV (0.6% of their mean size) from canonical CCSD(T) on average, and at most 0.04 eV (3%), and bound every complex a little too weakly.", "charges_and_bond_orders": "Charges, Wiberg's bond orders (both in intrinsic atomic orbitals) and frontier levels are ωB97M-V's in SMD. Atoms are numbered by their lines in that point's own structure, and angles are in degrees.", "free_energies": "A free energy adds to each method's energy the zero-point and thermal terms of a rigid rotor and harmonic oscillator, with Grimme's free-rotor entropy for soft modes, at 1 mol/L. Each state is the lowest arrangement that was found for it, with no symmetry number or entropy of conformers, so values are for one bond. Changes of conformer and of hydrogen bonds, the moves of protons away from an intermediate's centre or within the reactants' and products' complexes, and a metal's uptake of water are all taken to be fast.", "barriers_and_rates": "The barrier is the largest rise in free energy along the path, from the separate reactants, their complex, or any intermediate that is reached before that rise's top. B3LYP-D4, with estimated thermal terms, judges which minima off the path are so reached. But where such a minimum seemed deep enough to raise the barrier, and its way in lay within about 30 kJ/mol of that top, ωB97M-V at 25 °C settles it for all methods. Every method's barrier is along the path that is lowest by ωB97M-V, which needn't be its own lowest. Rates are Eyring's, with no tunnelling or recrossing. The continuum is that of pure water at 25 °C at every temperature, which is a rough stand-in for a hot or concentrated bath, and its own entropy is counted in the energy. Bringing molecules together costs a gas's entropy here, so a barrier from the separate reactants probably grows too fast with temperature, by roughly 15 kJ/mol in 100 K, and these rates give no reliable activation energy."}, "known_errors": "These calculations missed their check against measurements, in every method. On 31 measured rates of molecules in water, ωB97M-V's barriers are 13 kJ/mol (17%) off on average, which is over a hundredfold in rate. It orders 49 of 53 clearly different pairs of molecules' rates rightly, but its differences are about as far off as the measured ones are large. Against 19 etch rates of Si, Ge and their compounds, each taken as one site's barrier, it's 27 kJ/mol (30%) off, and orders only 16 of 21 clear pairs rightly, so it doesn't predict selectivities. Its 22 activation energies are 30 kJ/mol (51%) too low on average. No molecule tested an oxidation, fluoride's attack on Si, or any bond of Si or Ge but Si–O, and nothing tested HfO₂, ZrO₂, a low-k film or any III–V compound but AlN. For bonds of Ge, ωB97M-V rightly makes SiGe slower than Si in TMAH, but with a barrier 40 kJ/mol (46%) too high. That of Ge in H₂O₂ is 57 (83%) too high, which wrongly makes it slower than Si there, though it really etches far faster. Water's own path also runs in such a bath, so a barrier above water's doesn't mean that this etchant slows the step. In our own tests, three new searches in place of the one, with an earlier and less thorough way of following them up, moved 102 barriers by 4 kJ/mol (6%) on average, 13 of them by over 10, and by at most 26. Converging and vibrating the structures again in a triple-zeta basis on every atom moved 21 smaller cases' barriers by 1.2 kJ/mol (1.4%) on average, and by at most 4. The forces leave out the grid's response. Adding it, on a finer grid, moved 34 structures' free energies by 0.3 kJ/mol on average (0.4% of a typical barrier), and by at most 3.", "separate_reactants": {"about": "The zero of every level is the cluster alone at 1 mol/L, and the etchant together with its waters at 1 mol/L, each in the continuum.", "cluster": {"centre": "Si2", "centre's_charge": 0.92, "centre's_neighbours": [{"atoms": "Si2–Ge3", "group": "GeH₃, which leaves", "length_ang": 2.392, "bond_order": 0.96, "charge": 0.18}, {"atoms": "Si2–O1", "group": "OH", "length_ang": 1.669, "bond_order": 0.75, "charge": -0.91, "hydrogen_bonds_accepted": 0, "angle_from_the_leaving_atom": 112}, {"atoms": "Si2–H5", "group": "H", "length_ang": 1.482, "bond_order": 0.93, "charge": -0.16, "angle_from_the_leaving_atom": 111}, {"atoms": "Si2–H6", "group": "H", "length_ang": 1.488, "bond_order": 0.9, "charge": -0.18, "angle_from_the_leaving_atom": 110}], "highest_filled_eV": -9.682, "lowest_empty_eV": 0.951}, "etchant_with_its_waters": {"molecules": "H₃PO₄ + 4 H₂O", "highest_filled_eV": -11.133}}, "mechanism": "direct: no adduct of the new group was found to lie on the path", "lowest_path_found": [{"point": "the reactants' complex", "molecules": "H₃PO₄ + GeSiH₆O + 4 H₂O", "free_energy_at_25_C_kJ_per_mol": {"ωB97M-V": 20.5, "PBE0-D3(BJ)": 13.6, "r²SCAN-D4": 13.8, "LC-ωPBE-D3(BJ)": 18.7, "ωB97M-V in C-PCM": 22.0}, "energy_without_thermal_terms_by_ωB97M-V_kJ_per_mol": -38.2, "centre": "Si2", "centre's_charge": 0.9, "centre's_neighbours": [{"atoms": "Si2–Ge3", "group": "GeH₃, which leaves", "length_ang": 2.394, "bond_order": 0.96, "charge": 0.18}, {"atoms": "Si2–O1", "group": "OH", "length_ang": 1.671, "bond_order": 0.73, "charge": -0.88, "hydrogen_bonds_accepted": 1, "angle_from_the_leaving_atom": 112}, {"atoms": "Si2–H14", "group": "H", "length_ang": 1.484, "bond_order": 0.92, "charge": -0.16, "angle_from_the_leaving_atom": 109}, {"atoms": "Si2–H15", "group": "H", "length_ang": 1.486, "bond_order": 0.92, "charge": -0.16, "angle_from_the_leaving_atom": 111}]}, {"point": "saddle 1", "what": "Between the two ends of its descents, Si2–O11 forms, Si2–Ge3 breaks, H22 moves from O7 to O12 and H26 moves from O11 to O9.", "unstable_mode_per_cm": "85i", "that_mode_mostly_changes": ["Si2–Ge3"], "free_energy_at_25_C_kJ_per_mol": {"ωB97M-V": 98.2, "PBE0-D3(BJ)": 97.0, "r²SCAN-D4": 92.9, "LC-ωPBE-D3(BJ)": 114.4, "ωB97M-V in C-PCM": 106.4}, "energy_without_thermal_terms_by_ωB97M-V_kJ_per_mol": 43.7, "centre": "Si2", "centre's_charge": 1.25, "centre's_neighbours": [{"atoms": "Si2–Ge3", "group": "GeH₃, which leaves", "length_ang": 3.076, "bond_order": 0.31, "charge": -0.31}, {"atoms": "Si2–O1", "group": "OH", "length_ang": 1.703, "bond_order": 0.64, "charge": -0.84, "hydrogen_bonds_accepted": 2, "angle_from_the_leaving_atom": 84}, {"atoms": "Si2–O11", "group": "OH", "length_ang": 1.7, "bond_order": 0.66, "charge": -0.87, "hydrogen_bonds_accepted": 1, "angle_from_the_leaving_atom": 177}, {"atoms": "Si2–H14", "group": "H", "length_ang": 1.469, "bond_order": 0.89, "charge": -0.17, "angle_from_the_leaving_atom": 77}, {"atoms": "Si2–H15", "group": "H", "length_ang": 1.471, "bond_order": 0.88, "charge": -0.18, "angle_from_the_leaving_atom": 78}], "other_changing_bonds": [{"atoms": "O7–H22", "length_ang": 1.493, "bond_order": 0.2}, {"atoms": "O12–H22", "length_ang": 1.041, "bond_order": 0.62}]}, {"point": "intermediate 1", "what": "an intermediate with the bond broken and a new group on the centre", "molecules": "H₃PO₄ + SiH₄O₂ + GeH₃⁻ + H₃O⁺ + 2 H₂O", "free_energy_at_25_C_kJ_per_mol": {"ωB97M-V": 74.9, "PBE0-D3(BJ)": 69.4, "r²SCAN-D4": 63.8, "LC-ωPBE-D3(BJ)": 94.3, "ωB97M-V in C-PCM": 80.4}, "energy_without_thermal_terms_by_ωB97M-V_kJ_per_mol": 12.0, "centre": "Si2", "centre's_charge": 1.38, "centre's_neighbours": [{"atoms": "Si2–Ge3", "group": "GeH₃, which leaves", "length_ang": 4.579, "bond_order": 0, "charge": -0.32}, {"atoms": "Si2–O1", "group": "OH", "length_ang": 1.65, "bond_order": 0.75, "charge": -0.9, "hydrogen_bonds_accepted": 1, "angle_from_the_leaving_atom": 82}, {"atoms": "Si2–O11", "group": "OH", "length_ang": 1.664, "bond_order": 0.73, "charge": -0.86, "hydrogen_bonds_accepted": 1, "angle_from_the_leaving_atom": 50}, {"atoms": "Si2–H14", "group": "H", "length_ang": 1.476, "bond_order": 0.88, "charge": -0.19, "angle_from_the_leaving_atom": 154}, {"atoms": "Si2–H15", "group": "H", "length_ang": 1.475, "bond_order": 0.9, "charge": -0.18, "angle_from_the_leaving_atom": 82}]}, {"point": "saddle 2", "what": "Between the two ends of its descents, H20 moves from O12 to Ge3.", "unstable_mode_per_cm": "690i", "that_mode_mostly_changes": ["Ge3–H20", "O12–H20"], "free_energy_at_25_C_kJ_per_mol": {"ωB97M-V": 66.7, "PBE0-D3(BJ)": 61.8, "r²SCAN-D4": 53.0, "LC-ωPBE-D3(BJ)": 80.3, "ωB97M-V in C-PCM": 65.1}, "energy_without_thermal_terms_by_ωB97M-V_kJ_per_mol": 18.5, "note": "By ωB97M-V, with the thermal terms, it lies under a neighbouring minimum, and so is no barrier from that side.", "centre": "Si2", "centre's_charge": 1.39, "centre's_neighbours": [{"atoms": "Si2–Ge3", "group": "GeH₃, which leaves", "length_ang": 4.486, "bond_order": 0, "charge": -0.18}, {"atoms": "Si2–O1", "group": "OH", "length_ang": 1.664, "bond_order": 0.73, "charge": -0.86, "hydrogen_bonds_accepted": 1, "angle_from_the_leaving_atom": 52}, {"atoms": "Si2–O10", "group": "OH", "length_ang": 1.652, "bond_order": 0.75, "charge": -0.89, "hydrogen_bonds_accepted": 1, "angle_from_the_leaving_atom": 94}, {"atoms": "Si2–H14", "group": "H", "length_ang": 1.476, "bond_order": 0.88, "charge": -0.19, "angle_from_the_leaving_atom": 152}, {"atoms": "Si2–H15", "group": "H", "length_ang": 1.474, "bond_order": 0.9, "charge": -0.18, "angle_from_the_leaving_atom": 69}], "other_changing_bonds": [{"atoms": "Ge3–H20", "length_ang": 1.94, "bond_order": 0.45}, {"atoms": "O12–H20", "length_ang": 1.162, "bond_order": 0.47}]}, {"point": "the products' complex", "molecules": "H₃PO₄ + SiH₄O₂ + GeH₄ + 3 H₂O", "free_energy_at_25_C_kJ_per_mol": {"ωB97M-V": -67.2, "PBE0-D3(BJ)": -53.6, "r²SCAN-D4": -63.0, "LC-ωPBE-D3(BJ)": -60.1, "ωB97M-V in C-PCM": -63.8}, "energy_without_thermal_terms_by_ωB97M-V_kJ_per_mol": -116.4, "centre": "Si2", "centre's_charge": 1.38, "centre's_neighbours": [{"atoms": "Si2–Ge3", "group": "GeH₄, which leaves", "length_ang": 4.395, "bond_order": 0, "charge": 0.39}, {"atoms": "Si2–O1", "group": "OH", "length_ang": 1.644, "bond_order": 0.77, "charge": -0.93, "hydrogen_bonds_accepted": 0}, {"atoms": "Si2–O12", "group": "OH", "length_ang": 1.66, "bond_order": 0.74, "charge": -0.89, "hydrogen_bonds_accepted": 1}, {"atoms": "Si2–H14", "group": "H", "length_ang": 1.473, "bond_order": 0.9, "charge": -0.18}, {"atoms": "Si2–H15", "group": "H", "length_ang": 1.483, "bond_order": 0.87, "charge": -0.21}]}], "barrier": {"at_25_C_kJ_per_mol": {"ωB97M-V": 98.2, "PBE0-D3(BJ)": 97.0, "r²SCAN-D4": 92.9, "LC-ωPBE-D3(BJ)": 114.4, "ωB97M-V in C-PCM": 106.4}, "range_over_the_methods_kJ_per_mol": 21.5, "that_range_as_percent_of_ωB97M-V's_barrier": 22, "by_ωB97M-V_it_runs": "from the separate reactants to saddle 1", "its_parts_by_ωB97M-V_kJ_per_mol": {"energy_in_a_vacuum": 93.9, "the_continuum": -50.2, "zero_point_energy": 4.3, "thermal_enthalpy": -1.2, "minus_T_times_entropy": 51.4}, "the_same_rise_by_the_structures'_B3LYP-D4_kJ_per_mol": 101.3}, "rates": [{"celsius": 25, "barrier_by_ωB97M-V_kJ_per_mol": 98.2, "log10_of_the_rate_per_second_with_1_mol_per_L_of_etchant": {"ωB97M-V": -4.4, "PBE0-D3(BJ)": -4.2, "r²SCAN-D4": -3.5, "LC-ωPBE-D3(BJ)": -7.2, "ωB97M-V in C-PCM": -5.8}, "log10_of_the_dilute_rate_constant_from_the_separate_reactants_by_ωB97M-V_L_per_mol_s": -4.4}, {"celsius": 80, "barrier_by_ωB97M-V_kJ_per_mol": 108.5, "log10_of_the_rate_per_second_with_1_mol_per_L_of_etchant": {"ωB97M-V": -3.2, "PBE0-D3(BJ)": -3.0, "r²SCAN-D4": -2.4, "LC-ωPBE-D3(BJ)": -5.6, "ωB97M-V in C-PCM": -4.4}}, {"celsius": 160, "barrier_by_ωB97M-V_kJ_per_mol": 123.7, "log10_of_the_rate_per_second_with_1_mol_per_L_of_etchant": {"ωB97M-V": -2.0, "PBE0-D3(BJ)": -1.8, "r²SCAN-D4": -1.3, "LC-ωPBE-D3(BJ)": -3.9, "ωB97M-V in C-PCM": -2.9}}], "another_path": {"mechanism": "associative: the centre takes a new group, and the bond breaks afterwards", "points": ["the reactants' complex", {"point": "saddle 3", "what": "Between the two ends of its descents, Si2–O4 forms and H13 moves from O4 to O7.", "unstable_mode_per_cm": "560i", "that_mode_mostly_changes": ["O4–H13", "O7–H13"], "free_energy_at_25_C_kJ_per_mol": {"ωB97M-V": 90.4, "PBE0-D3(BJ)": 80.1, "r²SCAN-D4": 73.5, "LC-ωPBE-D3(BJ)": 86.4, "ωB97M-V in C-PCM": 95.4}, "energy_without_thermal_terms_by_ωB97M-V_kJ_per_mol": 33.8, "centre": "Si2", "centre's_charge": 0.91, "centre's_neighbours": [{"atoms": "Si2–Ge3", "group": "GeH₃, which leaves", "length_ang": 2.399, "bond_order": 0.94, "charge": 0.16}, {"atoms": "Si2–O1", "group": "OH", "length_ang": 1.727, "bond_order": 0.64, "charge": -0.83, "hydrogen_bonds_accepted": 2, "angle_from_the_leaving_atom": 119}, {"atoms": "Si2–O4", "group": "OH", "length_ang": 2.065, "bond_order": 0.29, "charge": -0.77, "hydrogen_bonds_accepted": 2, "angle_from_the_leaving_atom": 88}, {"atoms": "Si2–H14", "group": "H", "length_ang": 1.53, "bond_order": 0.82, "charge": -0.25, "angle_from_the_leaving_atom": 96}, {"atoms": "Si2–H15", "group": "H", "length_ang": 1.486, "bond_order": 0.89, "charge": -0.18, "angle_from_the_leaving_atom": 119}], "other_changing_bonds": [{"atoms": "O4–H13", "length_ang": 1.299, "bond_order": 0.35}, {"atoms": "O7–H13", "length_ang": 1.14, "bond_order": 0.49}], "other_imaginary_modes_counted_as_real_per_cm": ["53i"]}, {"point": "intermediate 2", "what": "an adduct", "molecules": "H₃PO₄ + GeSiH₇O₂⁻ + H₃O⁺ + 2 H₂O", "free_energy_at_25_C_kJ_per_mol": {"ωB97M-V": 89.2, "PBE0-D3(BJ)": 80.3, "r²SCAN-D4": 74.5, "LC-ωPBE-D3(BJ)": 91.1, "ωB97M-V in C-PCM": 93.5}, "energy_without_thermal_terms_by_ωB97M-V_kJ_per_mol": 28.8, "centre": "Si2", "centre's_charge": 1.02, "centre's_neighbours": [{"atoms": "Si2–Ge3", "group": "GeH₃, which leaves", "length_ang": 2.526, "bond_order": 0.78, "charge": 0.01}, {"atoms": "Si2–O1", "group": "OH", "length_ang": 1.877, "bond_order": 0.41, "charge": -0.81, "hydrogen_bonds_accepted": 2, "angle_from_the_leaving_atom": 178}, {"atoms": "Si2–O4", "group": "OH", "length_ang": 1.726, "bond_order": 0.63, "charge": -0.83, "hydrogen_bonds_accepted": 2, "angle_from_the_leaving_atom": 94}, {"atoms": "Si2–H14", "group": "H", "length_ang": 1.49, "bond_order": 0.87, "charge": -0.2, "angle_from_the_leaving_atom": 91}, {"atoms": "Si2–H15", "group": "H", "length_ang": 1.49, "bond_order": 0.87, "charge": -0.2, "angle_from_the_leaving_atom": 91}]}, {"point": "saddle 4", "what": "Between the two ends of its descents, Si2–Ge3 breaks.", "unstable_mode_per_cm": "50i", "that_mode_mostly_changes": ["Si2–Ge3"], "free_energy_at_25_C_kJ_per_mol": {"ωB97M-V": 100.9, "PBE0-D3(BJ)": 101.0, "r²SCAN-D4": 96.3, "LC-ωPBE-D3(BJ)": 118.9, "ωB97M-V in C-PCM": 110.6}, "energy_without_thermal_terms_by_ωB97M-V_kJ_per_mol": 43.8, "centre": "Si2", "centre's_charge": 1.31, "centre's_neighbours": [{"atoms": "Si2–Ge3", "group": "GeH₃, which leaves", "length_ang": 3.271, "bond_order": 0.21, "charge": -0.36}, {"atoms": "Si2–O1", "group": "OH", "length_ang": 1.706, "bond_order": 0.64, "charge": -0.84, "hydrogen_bonds_accepted": 2, "angle_from_the_leaving_atom": 175}, {"atoms": "Si2–O4", "group": "OH", "length_ang": 1.677, "bond_order": 0.69, "charge": -0.85, "hydrogen_bonds_accepted": 2, "angle_from_the_leaving_atom": 79}, {"atoms": "Si2–H14", "group": "H", "length_ang": 1.472, "bond_order": 0.88, "charge": -0.18, "angle_from_the_leaving_atom": 76}, {"atoms": "Si2–H15", "group": "H", "length_ang": 1.471, "bond_order": 0.88, "charge": -0.18, "angle_from_the_leaving_atom": 76}], "other_imaginary_modes_counted_as_real_per_cm": ["60i"]}, "intermediate 1", "saddle 2", "the products' complex"], "barrier_at_25_C_kJ_per_mol": {"ωB97M-V": 100.9, "PBE0-D3(BJ)": 101.0, "r²SCAN-D4": 96.3, "LC-ωPBE-D3(BJ)": 118.9, "ωB97M-V in C-PCM": 110.6}}, "net_reaction": {"about": "That bond's reaction with the neutral reagent, between separate molecules in the continuum with no explicit water, each at 1 mol/L but for water, which is pure. Against eight measured equilibria, ωB97M-V's net reactions are 28 kJ/mol (109%) too favourable for the four in which HF replaces a borate's OH, and 6 (47%) off on average for the rest.", "smiles": "O + O[SiH2][GeH3] >> O[SiH2]O + [GeH4]", "free_energy_at_25_C_kJ_per_mol": {"ωB97M-V": -102.4, "PBE0-D3(BJ)": -85.8, "r²SCAN-D4": -98.0, "LC-ωPBE-D3(BJ)": -93.4, "CCSD(T)": -98.4, "ωB97M-V in C-PCM": -106.4}, "energy_without_thermal_terms_by_ωB97M-V_kJ_per_mol": -87.8}, "other_saddles_or_held_points": {"about": "These are the structures' own B3LYP-D4 energies, with no thermal terms, above the reactants' complex. None is on the paths above.", "list": [{"between": ["the reactants' complex", "an adduct"], "is_a_saddle": true, "energy_kJ_per_mol": 57.3, "changing_bonds_ang": ["O–H 1.20", "Si–O 2.50", "O–H 1.21"]}, {"between": ["an adduct", "a side reaction's product"], "is_a_saddle": true, "energy_kJ_per_mol": 67.6, "changing_bonds_ang": ["O–Si 2.51", "O–H 1.33", "O–H 1.52", "O–H 1.03", "O–H 1.11"]}]}, "starts_in_the_search": 8341, "series": ["Si–GeH₃, with H or OH on the centre, in which what changes is the number of OH groups on the centre", "MH₂(OH)–M′H₃, in which what changes is the elements M and M′", "SiH₂(OH)–GeH₃ with each etchant"], "structures_ang": {"the separate cluster": ["O 0.333 -1.542 1.382", "Si -0.451 -0.952 0.032", "Ge 0.114 1.328 -0.421", "H 1.301 -1.498 1.406", "H -1.893 -1.094 0.346", "H -0.136 -1.789 -1.157", "H 1.632 1.480 -0.653", "H -0.284 2.247 0.753", "H -0.616 1.819 -1.689"], "the reactants' complex": ["O 1.477 -1.192 -1.799", "Si 1.828 -2.789 -1.457", "Ge 1.642 -3.266 0.882", "O -0.869 3.861 2.393", "O -0.150 0.161 1.389", "P 0.519 1.268 0.497", "O 1.885 0.719 -0.050", "O 1.002 2.372 1.484", "O -0.401 1.738 -0.588", "O -1.760 -1.450 0.157", "O -2.468 3.334 0.266", "O -1.001 -0.338 -2.236", "H 0.544 -0.950 -2.066", "H 3.228 -3.014 -1.894", "H 0.923 -3.664 -2.246", "H 0.174 -3.390 1.337", "H 2.341 -4.608 1.190", "H 2.318 -2.168 1.726", "H -1.552 3.747 1.679", "H -1.272 3.503 3.200", "H -0.783 -0.481 0.909", "H 1.786 -0.014 -0.738", "H 0.260 2.963 1.889", "H -1.415 -2.354 0.242", "H -1.625 -1.207 -0.789", "H -2.581 4.082 -0.340", "H -1.772 2.767 -0.145", "H -1.397 -0.166 -3.103", "H -0.880 0.536 -1.788"], "saddle 1": ["O -1.321 0.928 0.267", "Si -1.825 -0.391 1.220", "Ge -4.575 0.974 1.055", "O 4.034 -1.500 -3.686", "O 1.564 -1.025 -3.233", "P 1.138 -0.505 -1.837", "O 2.107 0.445 -1.201", "O -0.259 0.167 -2.133", "O 0.877 -1.781 -0.959", "O 1.619 0.211 2.733", "O -0.333 -1.204 1.268", "O 1.169 1.793 0.721", "H -2.051 1.565 0.148", "H -2.653 -1.395 0.539", "H -2.103 -0.076 2.630", "H -5.168 2.310 1.697", "H -5.599 0.910 -0.168", "H -5.382 -0.033 1.995", "H 4.574 -0.698 -3.590", "H 2.563 -1.209 -3.384", "H 2.514 -0.163 2.791", "H 1.621 1.286 -0.068", "H -0.712 0.518 -1.318", "H 1.406 0.523 3.627", "H 4.407 -2.129 -3.046", "H 0.429 -1.601 -0.061", "H 0.356 -0.808 1.850", "H 0.189 1.620 0.587", "H 1.417 1.270 1.557"], "intermediate 1": ["O -0.847 1.800 1.347", "Si 0.336 2.810 0.797", "Ge 2.724 -1.091 0.584", "O 0.156 -2.724 -0.660", "O -1.926 0.259 -0.637", "P -1.474 0.156 -2.061", "O -2.614 0.371 -3.129", "O -0.980 -1.260 -2.472", "O -0.395 1.230 -2.426", "O -1.570 -1.723 1.010", "O 1.135 2.106 -0.481", "O -0.248 -0.484 2.771", "H -1.350 1.304 0.652", "H -0.241 4.049 0.239", "H 1.248 3.051 1.930", "H 2.979 0.403 0.037", "H 2.400 -0.590 2.077", "H 4.271 -1.344 0.882", "H 0.316 -3.661 -0.862", "H 1.036 -2.333 -0.348", "H -1.821 -0.962 0.390", "H -3.023 1.255 -3.129", "H -0.506 -1.832 -1.776", "H -1.013 -1.275 1.776", "H -0.921 -2.267 0.457", "H 0.227 1.537 -1.692", "H 1.823 1.423 -0.283", "H -0.425 0.421 2.416", "H 0.703 -0.627 2.589"], "saddle 2": ["O 0.176 -1.601 -1.838", "Si -0.625 -2.554 -0.735", "Ge 3.459 -0.732 -0.377", "O -0.108 -0.270 2.539", "O -1.893 2.944 -1.989", "P -1.083 1.762 -1.322", "O -0.880 0.743 -2.494", "O 0.153 2.326 -0.722", "O -2.010 1.023 -0.298", "O -1.278 -1.609 0.454", "O -1.916 1.739 2.125", "O 1.600 1.216 1.164", "H 1.144 -1.462 -1.719", "H -1.693 -3.230 -1.496", "H 0.306 -3.484 -0.071", "H 4.754 -0.224 -1.124", "H 2.790 -1.453 -1.632", "H 4.060 -2.029 0.295", "H 0.166 -0.767 3.325", "H 2.314 0.488 0.606", "H -2.733 2.698 -2.416", "H -0.457 -0.140 -2.264", "H 1.026 1.640 0.452", "H -1.714 -0.774 0.175", "H -0.465 -0.924 1.893", "H -2.007 1.374 0.683", "H -1.317 1.038 2.479", "H -2.763 1.619 2.583", "H 0.992 0.642 1.722"], "the products' complex": ["O -1.753 1.237 -1.624", "Si -1.869 -0.246 -2.324", "Ge 2.125 1.545 -1.920", "O 3.924 0.733 1.566", "O 0.236 0.547 1.759", "P 0.727 -0.942 1.594", "O 2.130 -0.979 2.267", "O 1.013 -1.185 0.061", "O -0.202 -1.942 2.186", "O -2.591 -1.813 0.923", "O -2.276 0.901 1.057", "O -1.228 -1.427 -1.349", "H -2.004 1.284 -0.671", "H -1.080 -0.207 -3.567", "H -3.288 -0.595 -2.578", "H 2.393 2.708 -2.893", "H 1.382 0.421 -2.656", "H 3.476 1.006 -1.410", "H 3.885 0.887 0.607", "H 3.759 1.603 1.964", "H -0.729 0.720 1.517", "H 2.821 -0.287 1.973", "H 1.291 2.047 -0.733", "H -1.802 -2.004 1.491", "H -3.263 -2.479 1.129", "H -2.843 1.449 1.622", "H -2.630 -0.020 1.109", "H 0.197 -1.261 -0.521", "H -1.802 -1.703 -0.582"], "saddle 3": ["O 0.302 -1.599 -0.690", "Si 1.386 -0.786 -1.762", "Ge 0.630 1.163 -2.938", "O 1.662 0.404 -0.098", "O -0.392 0.364 2.903", "P -1.144 0.714 1.653", "O -0.332 1.580 0.659", "O -1.617 -0.579 0.864", "O -2.463 1.468 2.021", "O -3.926 2.239 0.016", "O 1.385 -2.975 1.481", "O 1.932 -0.585 2.232", "H 0.618 1.079 0.276", "H 1.114 -1.771 -2.901", "H 2.849 -1.022 -1.645", "H 0.971 1.067 -4.446", "H 1.189 2.513 -2.429", "H -0.914 1.267 -2.851", "H -3.038 1.758 1.235", "H 2.369 1.042 -0.289", "H 1.057 -0.218 2.613", "H -3.366 2.394 -0.763", "H -0.900 -0.971 0.281", "H -4.544 1.542 -0.260", "H -0.168 -2.300 -1.171", "H 0.683 -3.408 1.992", "H 0.942 -2.615 0.677", "H 1.954 -0.186 1.269", "H 1.761 -1.582 2.071"], "intermediate 2": ["O 1.109 0.640 -1.267", "Si 0.872 -1.212 -1.457", "Ge 0.524 -3.706 -1.649", "O 0.320 -1.153 0.178", "O 0.165 2.762 1.588", "P -1.021 2.093 0.973", "O -0.956 2.050 -0.598", "O -1.205 0.601 1.452", "O -2.334 2.832 1.352", "O -4.573 1.868 0.533", "O 2.315 -0.563 2.077", "O 2.340 1.619 0.725", "H -0.159 1.506 -0.947", "H 2.320 -1.369 -1.767", "H -0.048 -0.970 -2.604", "H 1.387 -4.663 -0.758", "H 0.903 -4.162 -3.099", "H -0.916 -4.298 -1.475", "H -3.212 2.427 1.018", "H -0.028 -2.004 0.485", "H 1.568 2.146 1.129", "H -4.532 1.625 -0.406", "H -0.617 -0.062 0.972", "H -4.795 1.042 0.994", "H 1.472 1.007 -2.089", "H 3.087 -1.141 1.977", "H 1.629 -0.933 1.477", "H 1.925 1.217 -0.147", "H 2.459 0.802 1.331"], "saddle 4": ["O 1.223 0.792 -1.395", "Si 0.966 -0.891 -1.511", "Ge 0.345 -4.102 -1.461", "O 0.403 -1.097 0.056", "O 0.141 2.706 1.727", "P -1.040 2.094 1.046", "O -0.956 2.208 -0.528", "O -1.239 0.568 1.385", "O -2.354 2.798 1.459", "O -4.585 1.906 0.586", "O 2.313 -0.476 2.066", "O 2.347 1.758 0.864", "H -0.160 1.763 -0.929", "H 2.278 -1.499 -1.784", "H -0.038 -1.081 -2.570", "H 1.235 -5.295 -0.883", "H 0.795 -4.298 -2.981", "H -0.996 -4.961 -1.591", "H -3.236 2.418 1.093", "H 0.139 -2.040 0.151", "H 1.509 2.214 1.254", "H -4.641 1.971 -0.381", "H -0.627 -0.069 0.915", "H -4.690 0.959 0.778", "H 1.593 1.228 -2.180", "H 3.113 -1.021 1.997", "H 1.659 -0.888 1.459", "H 2.057 1.457 -0.045", "H 2.447 0.877 1.403"]}, "run_times": ["search by a learned potential (OrbMol-v2) plus a model of solvation (29 atoms): 754 s on 32 vCPUs (AMD EPYC).", "convergence of saddles, with the descents to their ends, by B3LYP-D4 in C-PCM water, in PySCF, 11 runs (29 atoms): 112 to 2,423 s each on 16 vCPUs (AMD EPYC, Intel Xeon).", "relaxation of the lowest candidates by B3LYP-D4 in C-PCM water, in PySCF, 5 runs (29 atoms): 61 to 786 s each on 16 vCPUs (AMD EPYC, Intel Xeon).", "vibrations by B3LYP-D4 in C-PCM water, in PySCF, 8 runs (29 atoms): 723 to 1,364 s each on 32 vCPUs (AMD EPYC, Intel Xeon).", "search by a learned potential (OrbMol-v2) plus a model of solvation, 4 runs (3 to 9 atoms): 10 to 135 s each on 4 vCPUs (AMD EPYC).", "relaxation of the lowest candidates by B3LYP-D4 in C-PCM water, in PySCF, 4 runs (3 to 9 atoms): 17 to 38 s each on 4 vCPUs (AMD EPYC).", "vibrations by B3LYP-D4 in C-PCM water, in PySCF, 4 runs (3 to 9 atoms): 7 to 129 s each on 4 vCPUs (AMD EPYC).", "search by a learned potential (OrbMol-v2) plus a model of solvation (20 atoms): 636 s on 16 vCPUs (Intel Xeon).", "relaxation of the lowest candidates by B3LYP-D4 in C-PCM water, in PySCF (20 atoms): 182 s on 8 vCPUs (AMD EPYC).", "vibrations by B3LYP-D4 in C-PCM water, in PySCF (20 atoms): 343 s on 16 vCPUs (AMD EPYC).", "def2-TZVPD single points in PySCF, in four functionals in SMD water, and in ωB97M-V also in C-PCM and a vacuum, 8 runs (29 atoms): 638 to 858 s each on 8 vCPUs (AMD EPYC, Intel Xeon).", "def2-TZVPD single points in PySCF, in four functionals in SMD water, and in ωB97M-V also in C-PCM and a vacuum, 5 runs (3 to 20 atoms): 18 to 464 s each on 4 vCPUs (AMD EPYC, Intel Xeon)."]}